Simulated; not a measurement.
{"property": "hyperfine couplings of a paramagnetic defect, as ESR and ENDOR would see them", "host": "zinc-blende GaP", "formula": "GaP", "defect": "Cd on a site of Ga next to Cd on a site of Ga", "symbol": "Cd_Ga–Cd_Ga", "charge": -1, "spin_S": "1/2", "method": "Every coupling is calculated by DFT, and not measured, in the plane-wave PAW program VASP 6.6.1 (a patched build), with the tensors as in Szász, Hornos, Marsman and Gali (Phys. Rev. B 88, 075202). Each is under its method's name: the screened hybrid HSE06; DD-PBE0, an unscreened hybrid with a share of 1/ε∞ = 0.107 of exact exchange (with ε∞ from r²SCAN in our DFT code); the meta-GGA r²SCAN; or the GGA PBEsol. With less exact exchange a trapped carrier tends to spread further. The cell has 216 sites, on r²SCAN's lattice from our DFT code, with one mean-value k-point, a cutoff of 400 eV and the PAW files Cd_GW, Ga_GW and P_GW. The starting structure and the spin came from an earlier search over sites, shapes and spins, in r²SCAN and HSE06 in our DFT code. HSE06 relaxed it at that spin, aiming at forces under 0.05 eV/Å. Each method was then made self-consistent at that one structure and spin, from HSE06's orbitals. To show the one k-point's error, which is probably smaller in the hybrids, PBEsol was also run on a 2×2×2 Monkhorst–Pack mesh. It leaves out the frozen core's polarisation at Cd, Ga and P. No quadrupole coupling is given for Ga, as the field gradient there depends too much on the PAW file or on spin–orbit coupling. The calculation is scalar-relativistic, with no spin–orbit coupling, and so has no g shift and no orbital term. It has no vibrations either. Nuclear spins, moments and abundances are from EasySpin's table, after Stone (IAEA INDC(NDS)-0658 and 0650).", "lab_check": "For nuclei other than transition-metal guests' own, the method passed its check against 73 measured couplings of 45 centres: HSE06's median error in a coupling's size was 7%, with 65 within 30%. DD-PBE0's was 7%, r²SCAN's 10% and PBEsol's 19%. HSE06's median error in 16 measured quadrupole couplings' sizes was 8%, and 58 of 71 centres had the point group of their source's model. Signs weren't checked, and many of the measured values were read from abstracts or from others' tables. Another 8 measured centres have no finished calculation.", "known_error": "In tests in HSE06 on a few centres, the largest coupling of the atom with the most spin changed by up to 7% in a cell twice as large (5 centres, in SiC, AlN, Si₃N₄ and HfO₂), by up to 3% with a higher cutoff and finer grids (9 centres), and by under 1% when relaxed further (10). In the first two of those tests, weaker couplings changed by up to 11% and 6%. All of those were at the Γ point. For five more centres in smaller cells of InGaZnO₄, In₂O₃ and ZnO, three of them at a mean-value point, the higher cutoff and finer grids changed none by over 4%. In narrower gaps the spin reaches further, and the errors are larger: for Se⁺ in Si, in PBEsol, 512 sites on a mesh changed the nearest Si's coupling by about 20%, and a weaker one by over a factor of two. Each PAW file was tested on a few small radicals or free ions, against all-electron X2C in PySCF in the same functional, with the coupling's operator by our own code. Each isotope below has VASP's error in a for the worst test with s-like spin, and for the worst with pure p or d spin, whose a comes from polarisation alone, where there was such a test. Those errors are percentages of the all-electron HSE06 value, and a positive one lies on the side away from zero. With p or d spin, much of r²SCAN's and PBEsol's difference from HSE06 in a is this error in the core's treatment, so b and the atoms' spins compare the functionals more fairly. The field gradients weren't tested in that way. Quadrupole couplings of B, Zn, Ga, Ge and In may be somewhat off. Searching 61 defects again, with three times the random moves, found a lower state at 7 of their 183 stable charges (4%).", "definitions": "Couplings are for H = S·A·I, with the state's whole spin S, and include the sign of the isotope's magnetic moment. The isotropic part a is the contact term. The axial part b is half of the dipolar principal value of largest size, so an axial tensor has a + 2b along its axis and a − b across it. At g = 2, 28.0 MHz splits a line by 1 mT. Vzz is the electric field gradient's principal value of largest size, and η is |Vxx − Vyy|/|Vzz|. In the methods other than HSE06, b and Vzz are from the principal values whose axes lie nearest to HSE06's. An atom's spin is the net spin, in electrons, of all the space that is nearer to it than to any other atom, so a vacancy's is shared among its neighbours. The parts by angular momentum are those within its PAW sphere, which misses much of a diffuse orbital and can take in some of a neighbour's. Places are in Å from the defect's middle. They and the axes are in the Cartesian frame of the primitive cell below. A small v is a vacancy.", "structure_in_HSE06": {"in_words": "One Cd lies on a 4-fold site of Ga, with 4 P at 2.48 to 2.52 Å. One Cd lies on a 4-fold site of Ga, with 4 P at 2.48 to 2.53 Å. Those two atoms are 3.81 Å apart.", "atoms_as_element_x_y_z_spin": ["Cd 1.35 0.00 -1.35 0.04", "Cd -1.35 0.00 1.35 0.04", "P -0.10 1.39 -2.80 0.01", "P -2.80 1.39 -0.10 0.01", "P 0.10 1.39 2.80 0.01", "P 2.80 1.39 0.10 0.01", "P 0.00 -1.65 0.00 0.34", "P 2.77 -1.52 -2.77 0.12", "P -2.77 -1.52 2.77 0.12"]}, "spin_on_all_atoms_by_element": {"HSE06": {"Cd": 0.08, "Ga": 0.04, "P": 0.89}, "DD-PBE0": {"Cd": 0.07, "Ga": 0.06, "P": 0.87}, "r²SCAN": {"Cd": 0.07, "Ga": 0.04, "P": 0.89}, "PBEsol": {"Cd": 0.07, "Ga": 0.09, "P": 0.84}, "PBEsol on the mesh": {"Cd": 0.07, "Ga": 0.09, "P": 0.84}}, "isotopes": {"¹¹¹Cd": {"I": "1/2", "γ/2π_MHz/T": -9.069, "natural_abundance_percent": 12.8, "tests_on_radicals": {"with s-like spin": {"all_electron_a_in_HSE06_MHz": -3658, "VASP's_error_percent": {"HSE06": -2, "r²SCAN": -4, "PBEsol": 2}}, "VASP's_error_in_b_in_HSE06_percent": 3}}, "³¹P": {"I": "1/2", "γ/2π_MHz/T": 17.251, "natural_abundance_percent": 100.0, "tests_on_radicals": {"with s-like spin": {"all_electron_a_in_HSE06_MHz": 1159, "VASP's_error_percent": {"HSE06": 2, "r²SCAN": -4, "PBEsol": 3}}, "with pure p spin": {"all_electron_a_in_HSE06_MHz": 131, "VASP's_error_percent": {"HSE06": 14, "r²SCAN": -21, "PBEsol": 31}}, "VASP's_error_in_b_in_HSE06_percent": -1}}, "⁶⁹Ga": {"I": "3/2", "γ/2π_MHz/T": 10.248, "Q_barn": 0.171, "natural_abundance_percent": 60.108, "tests_on_radicals": {"with s-like spin": {"all_electron_a_in_HSE06_MHz": 1783, "VASP's_error_percent": {"HSE06": 1, "r²SCAN": -4, "PBEsol": 1}}, "with pure p spin": {"all_electron_a_in_HSE06_MHz": -310, "VASP's_error_percent": {"HSE06": 6, "r²SCAN": 39, "PBEsol": 2}}, "VASP's_error_in_b_in_HSE06_percent": 3}}}, "about_the_shells": "No symmetry was imposed on the runs. The approximate point group has those of the crystal's operations that keep the nearby atoms within 0.07 Å (0.2 Å in a flexible network, if its bonds match), and the main spins and their couplings within 15%, in HSE06 or on a mesh if one was run. Spins and tensors are averaged over it, since the supercell and its k-point often have less symmetry than the defect. Where they split like nuclei by more than that, the group found is too low. A shell is the nuclei of one element that lie about as far from the defect's middle and whose principal values match within about 5% of the largest, by symmetry or by chance. Its values are their mean, and its place, neighbours and axis are those of one of them. Only the defect's own atoms, those with the most spin and the most strongly coupled are given, and none that lies nearly as close to the defect's image in the next cell. The values are for one frozen structure, whose spin can be gathered on fewer atoms than ESR finds. A real centre that hops or tunnels between like distortions shows their average, and one on another of the host's sites may differ.", "approximate_point_group": "C2v", "shells": [{"nucleus": "¹¹¹Cd", "count": 2, "role": "the defect's own", "place_Å": "1.35 0.00 -1.35", "from_the_nearest_atom_with_the_most_spin_Å": 2.52, "neighbours": "4 P at 2.48 to 2.52 Å", "spin_on_each_atom": {"HSE06": 0.038, "DD-PBE0": 0.037, "r²SCAN": 0.035, "PBEsol": 0.035, "PBEsol on the mesh": 0.035}, "spin_in_its_sphere_in_HSE06": {"s": -0.005, "p": 0.019, "d": 0.017, "f": 0.001}, "isotropic_a_MHz": {"HSE06": 135, "DD-PBE0": 97.3, "r²SCAN": 97.4, "PBEsol": 46.1, "PBEsol on the mesh": 44.4}, "axial_b_MHz": {"HSE06": -26.7, "DD-PBE0": -23.7, "r²SCAN": -22.7, "PBEsol": -20.1, "PBEsol on the mesh": -18.6}, "principal_values_in_HSE06_MHz": [169, 155, 81.8], "axis_of_b_in_HSE06": "-0.68 -0.29 0.68"}, {"nucleus": "³¹P", "count": 1, "role": "the one with the most spin in HSE06", "place_Å": "0.00 -1.65 0.00", "neighbours": "2 Ga at 2.30 Å and 2 Cd at 2.52 Å", "spin_on_each_atom": {"HSE06": 0.345, "DD-PBE0": 0.287, "r²SCAN": 0.286, "PBEsol": 0.222, "PBEsol on the mesh": 0.217}, "spin_in_its_sphere_in_HSE06": {"s": 0.007, "p": 0.198}, "isotropic_a_MHz": {"HSE06": 73.1, "DD-PBE0": 52.7, "r²SCAN": 107, "PBEsol": 55.1, "PBEsol on the mesh": 53.0}, "axial_b_MHz": {"HSE06": 130, "DD-PBE0": 108, "r²SCAN": 106, "PBEsol": 83.3, "PBEsol on the mesh": 77.0}, "principal_values_in_HSE06_MHz": [333, -57.5, -55.6], "axis_of_b_in_HSE06": "-0.71 0.00 0.71"}, {"nucleus": "³¹P", "count": 2, "place_Å": "-2.77 -1.52 2.77", "from_the_nearest_atom_with_the_most_spin_Å": 3.92, "neighbours": "3 Ga at 2.33 to 2.35 Å and 1 Cd at 2.53 Å", "spin_on_each_atom": {"HSE06": 0.124, "DD-PBE0": 0.117, "r²SCAN": 0.118, "PBEsol": 0.103, "PBEsol on the mesh": 0.096}, "spin_in_its_sphere_in_HSE06": {"s": 0.005, "p": 0.074}, "isotropic_a_MHz": {"HSE06": 76.5, "DD-PBE0": 61.5, "r²SCAN": 86.9, "PBEsol": 57.1, "PBEsol on the mesh": 55.5}, "axial_b_MHz": {"HSE06": 48.4, "DD-PBE0": 45.6, "r²SCAN": 44.6, "PBEsol": 39.6, "PBEsol on the mesh": 35.5}, "principal_values_in_HSE06_MHz": [173, 28.7, 27.4], "axis_of_b_in_HSE06": "-0.66 -0.37 0.66"}, {"nucleus": "⁶⁹Ga", "count": 2, "place_Å": "1.39 -2.86 1.39", "from_the_nearest_atom_with_the_most_spin_Å": 2.3, "neighbours": "4 P at 2.30 to 2.37 Å", "spin_on_each_atom": {"HSE06": -0.001, "DD-PBE0": 0.001, "r²SCAN": -0.001, "PBEsol": 0.003, "PBEsol on the mesh": 0.003}, "spin_in_its_sphere_in_HSE06": {"s": -0.003, "p": -0.008, "d": 0.008}, "isotropic_a_MHz": {"HSE06": -44.1, "DD-PBE0": -34.9, "r²SCAN": -35.0, "PBEsol": -25.0, "PBEsol on the mesh": -24.2}, "axial_b_MHz": {"HSE06": -1.17, "DD-PBE0": -1.01, "r²SCAN": -1.36, "PBEsol": -0.9, "PBEsol on the mesh": -0.79}, "principal_values_in_HSE06_MHz": [-46.5, -43.0, -43.0], "axis_of_b_in_HSE06": "0.64 -0.44 0.64"}, {"nucleus": "³¹P", "count": 2, "place_Å": "5.46 -1.42 -5.45", "from_the_nearest_atom_with_the_most_spin_Å": 7.72, "neighbours": "4 Ga at 2.36 to 2.37 Å", "spin_on_each_atom": {"HSE06": 0.026, "DD-PBE0": 0.027, "r²SCAN": 0.028, "PBEsol": 0.028, "PBEsol on the mesh": 0.021}, "spin_in_its_sphere_in_HSE06": {"s": 0.001, "p": 0.017}, "isotropic_a_MHz": {"HSE06": 14.3, "DD-PBE0": 12.3, "r²SCAN": 21.4, "PBEsol": 13.8, "PBEsol on the mesh": 15.8}, "axial_b_MHz": {"PBEsol on the mesh": 8.03}, "principal_values_in_HSE06_MHz": [36.5, 3.45, 2.95], "axis_of_b_in_HSE06": "-0.69 0.24 0.69"}, {"nucleus": "³¹P", "count": 4, "place_Å": "0.00 -4.19 2.76", "from_the_nearest_atom_with_the_most_spin_Å": 3.74, "neighbours": "4 Ga at 2.35 to 2.36 Å", "spin_on_each_atom": {"HSE06": 0.018, "DD-PBE0": 0.018, "r²SCAN": 0.018, "PBEsol": 0.017, "PBEsol on the mesh": 0.017}, "spin_in_its_sphere_in_HSE06": {"s": 0.001, "p": 0.012}, "isotropic_a_MHz": {"HSE06": 7.9, "DD-PBE0": 6.21, "r²SCAN": 11.8, "PBEsol": 6.89, "PBEsol on the mesh": 6.91}, "axial_b_MHz": {"HSE06": 8.08, "DD-PBE0": 7.93, "r²SCAN": 7.79, "PBEsol": 7.45, "PBEsol on the mesh": 6.89}, "principal_values_in_HSE06_MHz": [24.1, -0.28, -0.08], "axis_of_b_in_HSE06": "-0.54 -0.47 0.70"}, {"nucleus": "⁶⁹Ga", "count": 4, "place_Å": "-4.11 -2.81 1.37", "from_the_nearest_atom_with_the_most_spin_Å": 4.48, "neighbours": "4 P at 2.33 to 2.37 Å", "spin_on_each_atom": {"HSE06": -0.002, "DD-PBE0": 0.0, "r²SCAN": -0.001, "PBEsol": 0.001, "PBEsol on the mesh": 0.001}, "spin_in_its_sphere_in_HSE06": {"s": -0.001, "p": -0.003, "d": 0.003}, "isotropic_a_MHz": {"HSE06": -20.7, "DD-PBE0": -17.6, "r²SCAN": -19.1, "PBEsol": -13.5, "PBEsol on the mesh": -12.6}, "axial_b_MHz": {"HSE06": -0.54, "DD-PBE0": -0.52, "r²SCAN": -0.7, "PBEsol": -0.5, "PBEsol on the mesh": -0.44}, "principal_values_in_HSE06_MHz": [-21.7, -20.4, -19.9], "axis_of_b_in_HSE06": "0.28 0.43 0.86"}, {"nucleus": "³¹P", "count": 4, "place_Å": "2.73 -4.17 -5.47", "from_the_nearest_atom_with_the_most_spin_Å": 6.61, "neighbours": "4 Ga at 2.35 to 2.36 Å", "spin_on_each_atom": {"HSE06": 0.012, "DD-PBE0": 0.014, "r²SCAN": 0.014, "PBEsol": 0.015, "PBEsol on the mesh": 0.014}, "spin_in_its_sphere_in_HSE06": {"p": 0.008}, "isotropic_a_MHz": {"HSE06": 6.95, "DD-PBE0": 6.34, "r²SCAN": 10.4, "PBEsol": 7.22, "PBEsol on the mesh": 7.82}, "axial_b_MHz": {"HSE06": 5.27, "DD-PBE0": 5.89, "r²SCAN": 5.9, "PBEsol": 6.19, "PBEsol on the mesh": 5.73}, "principal_values_in_HSE06_MHz": [17.5, 1.71, 1.65], "axis_of_b_in_HSE06": "-0.52 0.51 0.68"}], "agreement_between_methods": {"about": "Each is against HSE06. The overlap is 1 − Σ|s − s′|/Σ(|s| + |s′|) over all atoms, and is 1 where their spins are the same. The counts and the mean are over the shells above that have a principal value of 5 MHz or more in HSE06, and the mean is of the changes' sizes, in the principal value whose axis lies nearest to that of HSE06's largest.", "DD-PBE0": {"overlap_of_the_atoms'_spins": 0.93, "shells_with_the_same_sign_of_a": "8 of 8", "same_strongest_shell": true, "mean_change_in_the_largest_principal_value_percent": 13}, "r²SCAN": {"overlap_of_the_atoms'_spins": 0.92, "shells_with_the_same_sign_of_a": "8 of 8", "same_strongest_shell": true, "mean_change_in_the_largest_principal_value_percent": 15}, "PBEsol": {"overlap_of_the_atoms'_spins": 0.83, "shells_with_the_same_sign_of_a": "8 of 8", "same_strongest_shell": true, "mean_change_in_the_largest_principal_value_percent": 26}}, "host_crystal": {"space_group": "F-43m", "primitive_cell_Å": ["2.7260 -2.7260 0.0000", "-2.7260 0.0000 -2.7260", "2.7260 2.7260 0.0000"], "supercell_matrix": [[-3, -6, -3], [-3, 0, 3], [-3, 0, -3]], "nearest_image_Å": 16.4}, "run_times": ["a rough start in PBEsol or PBEsol+U, an HSE06 relaxation, and the couplings in HSE06 and then in the three other methods, and in PBEsol on a mesh, in VASP (216 atoms): 7,753 s on 32 vCPUs (AMD EPYC)."]}